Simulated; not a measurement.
{"formula": "BaMn2(P2O7)2", "space_group": "P-1", "property": "electronic permittivity and Born charges", "method": {"name": "HSE06 perturbation theory, with the ions held, on the structure from r²SCAN+U (U = 1.7 eV on Mn), in its magnetic order", "program": "dft", "known_error": "In our tests of HSE06 on 15 magnetic insulators, beside four in which it gave no value or didn't finish, the electronic permittivity was typically 6% from the measured one, and no crystal's mean error was much over 10%, except in two compounds of Eu, whose values were 20 and 51% too high."}, "notes": ["The indices and the reflectance, at normal incidence, hold well below the gap and above the vibrations, and the polarisability is by Clausius and Mossotti's relation. A single permittivity is a mean over directions, and the single index and the reflectance follow from the mean electronic permittivity. The principal indices are listed lowest first, and the birefringence is their spread.", "Tensors have x along a and y in the plane of a and b, and a Born tensor is that of the atom at its site's listed position, with a row for each direction of the field. An element's sites are numbered in the structure's order.", "The structure's stability wasn't tested in HSE06.", "The remaining notes are on the crystal's structure and ground state.", "In our tests on oxides, the gap in r²SCAN with a U missed measured ones by 0.5 eV on average, and was about as often too wide as too narrow.", "r²SCAN+U can choose the wrong magnetic order, or give one to a crystal that really has none."], "structure": {"cell": {"a": 6.038, "b": 6.101, "c": 8.196, "alpha": 96.87, "beta": 100.2, "gamma": 105.08}, "sites": [["Ba", "1a", 0, 0, 0], ["Mn", "2i", 0.3798, 0.6918, 0.2324], ["P", "2i", 0.1764, 0.4697, 0.8028], ["P", "2i", 0.4797, 0.2448, 0.3356], ["O", "2i", 0.0726, 0.6872, 0.269], ["O", "2i", 0.2028, 0.647, 0.9546], ["O", "2i", 0.2558, 0.6036, 0.6566], ["O", "2i", 0.3164, 0.3664, 0.2372], ["O", "2i", 0.3288, 0.3059, 0.836], ["O", "2i", 0.4339, 0.0157, 0.2172], ["O", "2i", 0.4532, 0.2299, 0.5105]], "relaxed_in": "r²SCAN+U (U = 1.7 eV on Mn)", "starting_structure": "a guess, made by putting other elements into another crystal's structure, and relaxing or resizing it with learned potentials"}, "values": {"electronic_permittivity": 2.91, "refractive_index": 1.7, "principal_refractive_indices": [1.625, 1.718, 1.768], "birefringence": 0.143, "reflectance_below_the_gap": 0.068, "electronic_polarisability_Å3_per_formula_unit": 26.2, "electronic_permittivity_tensor": [[3.03, -0.09, -0.01], [-0.09, 3.05, 0.01], [-0.01, 0.01, 2.64]], "born_charges_e": [{"site": "Ba", "mean": 2.74, "tensor": [[2.77, -0.05, 0.32], [-0.11, 3.08, 0.03], [0.28, 0.08, 2.36]]}, {"site": "Mn", "mean": 3.61, "tensor": [[3.89, -0.43, -0.3], [-0.21, 3.79, -0.02], [0.24, 0.06, 3.13]]}, {"site": "P1", "mean": 3.8, "tensor": [[4.75, 0.41, 0.11], [0.21, 3.43, -0.13], [-0.43, 0.4, 3.22]]}, {"site": "P2", "mean": 3.88, "tensor": [[3.14, -0.02, 0.23], [-0.44, 4.55, 0.48], [-0.47, -0.41, 3.95]]}, {"site": "O1", "mean": -1.86, "tensor": [[-3.25, -0.89, -0.45], [-0.54, -1.26, -0.1], [-0.3, -0.17, -1.08]]}, {"site": "O2", "mean": -1.71, "tensor": [[-1.51, 0.29, 0.16], [0.26, -1.47, -0.36], [0.21, -0.56, -2.16]]}, {"site": "O3", "mean": -1.73, "tensor": [[-1.91, -0.85, 0.42], [-0.81, -1.84, 0.52], [0.54, 0.57, -1.44]]}, {"site": "O4", "mean": -1.86, "tensor": [[-1.44, 0.63, -0.5], [0.67, -2.7, 0.33], [-0.44, 0.31, -1.43]]}, {"site": "O5", "mean": -1.86, "tensor": [[-3.13, 0.58, 0.21], [0.43, -1.39, 0.15], [0.39, 0.06, -1.07]]}, {"site": "O6", "mean": -1.98, "tensor": [[-1.03, 0.26, -0.08], [0.44, -3.43, -0.92], [-0.03, -0.48, -1.48]]}, {"site": "O7", "mean": -1.65, "tensor": [[-0.9, 0.04, 0.04], [0.07, -1.21, 0.02], [0.16, 0.21, -2.83]]}]}, "ground_state": {"method": "r²SCAN+U", "program": "dft", "energy_above_hull_meV_per_atom": 0, "magnetic_order": "antiferromagnetic"}, "run_times": {"this_property": ["HSE06 single point (21 atoms, 18 k-points, spin-polarised): 2.7 min on 16 vCPUs (AMD EPYC).", "HSE06 DFPT permittivity and Born charges with their ground state (21 atoms, 18 k-points, further k-points of its own for the field's response, spin-polarised): 9.9 min on 32 vCPUs (Intel Xeon).", "Together these used 6.0 vCPU-hours."]}}